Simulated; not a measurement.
{"formula": "Ba3In2P4", "space_group": "C2/c", "property": "point defect", "of": {"defect": "Er on In's site"}, "method": {"name": "r²SCAN+rVV10 supercell at one k-point, searched from several starting structures in PBEsol, corrected for its size, and set against HSE06's band edges, with the 4f electrons of Er held in the core, as many as Er³⁺ has", "program": "VASP 6.6.1, with our DFT code for the band edges and the permittivity, and pydefect 0.10.1 for the correction", "known_error": "This sort of defect wasn't checked systematically, but donors' levels deeper than 0.1 eV were 0.4 eV from measured ones on average, and anion vacancies' 0.6 eV; any level at which the 4f shell of Er gains or loses an electron is missing, and so is any charge that needs one; formation energies were 0.5 eV off for Schottky and Frenkel pairs, nearly all in halides, and a like calculation of neutral oxygen vacancies was 0.8 eV off."}, "notes": ["Charges from +2 to −2 were calculated, in a supercell of 54 atoms whose images lie 10.9 Å apart. There, at one mean-value k-point, away from Γ, VASP relaxed 17 defect structures with PBEsol, and then, with r²SCAN+rVV10, the best at each charge that the defect held. A relaxation stops, often at its first step in the second functional, once it is predicted to gain under 4 meV more in the first or 8 meV in the second, and that gain is counted. One that runs out of steps may have up to 50 meV left. The size correction (after Kumagai and Oba) uses a static permittivity of 16 to 21 by axis.", "The 4f electrons of Er are held in the core, so any band edge, level or trapping that they would bring is left out.", "The remaining notes are on the crystal's structure and ground state.", "The gap in r²SCAN+rVV10 is typically 20 to 30% too narrow, by our tests."], "caution": "Some of these results are doubtful; see the notes after them.", "values": {"host_band_gap_eV": 1.82, "stable_charges": [0], "transition_levels": [], "formation_energy_with_fermi_level_at_valence_band_top_eV": {"+2": 1.25, "0": 0.77, "-1": 2.73, "-2": 4.85}, "formation_energy_with_fermi_level_in_mid_gap_eV": 0.77, "growth_for_these_energies": {"favours_the_defect": "most", "chemical_potentials_from_elements_at_0_K_eV": {"Er": -2.94, "In": -0.28}, "in_equilibrium_with": ["solid Ba₃InP₃ (structure by analogy)", "solid ErP from the Materials Project"]}}, "structure": {"cell": {"a": 14.012, "b": 10.871, "c": 7.07, "beta": 90.14}, "sites": [["Ba", "4e", 0, 0.0989, 0.25], ["Ba", "8f", 0.1225, 0.3705, 0.5438], ["In", "8f", 0.2037, 0.1224, 0.9158], ["P", "8f", 0.1162, 0.3253, 0.027], ["P", "8f", 0.1581, 0.0854, 0.568]], "relaxed_in": "r²SCAN+rVV10", "starting_structure": "a calculated one from the Materials Project"}, "ground_state": {"method": "r²SCAN+rVV10", "program": "our DFT code", "energy_above_hull_meV_per_atom": 0, "magnetic_order": "none"}, "notes_on_the_results": {"notes": ["Aligned by the mean electrostatic potential, HSE06's valence-band top lies 0.22 eV below r²SCAN+rVV10's, and its conduction-band bottom 0.18 eV above r²SCAN+rVV10's, whose gap is 1.42 eV with the supercell's settings. Unless it is said below, a deep level stays put while those edges move, so its depth changes by that edge's shift.", "The defect is neutral at every Fermi level, with no level in the gap. No positive state was found to be stable in the gap (though the crossing (+2/0) lies only 0.24 eV inside the valence band). No negative state was found to be stable in the gap (though the crossing (0/−1) lies only 0.14 eV inside the conduction band).", "At a charge of 0, it has 4 P at 2.65 to 2.69 Å and 1 In at 3.19 Å, where In had 4 P at 2.57 to 2.64 Å and 1 In at 3.28 Å.", "At a charge of +2 it or the atoms near it can rearrange, but the best such structure that was found misses being stable by 0.48 eV where it comes nearest: it has 5 P at 2.63 to 3.19 Å and 1 In at 3.04 Å, where In had 4 P at 2.57 to 2.64 Å, and lies 1.1 Å off the site, and one P atom has moved 1.3 Å towards the defect's site, and two P have formed a bond of 2.25 Å.", "At a charge of −1 and −2, where it isn't stable, the last carriers may be the band's own, which only so small a cell holds near the defect. An electron that might trap itself beside it wasn't sought. Only the nearest neighbours are listed, so longer bonds may be left out.", "The remaining notes are on the crystal's structure and ground state.", "Learned potentials relaxed some other structures of this formula and put them higher, and DFT didn't calculate them, so one may still be lower."]}, "run_times": {"this_property": ["Our DFT code, r²SCAN single point (18 atoms, 24 k-points): 9 s on 4 vCPUs (AMD EPYC).", "Our DFT code, r²SCAN single point (18 atoms, 90 k-points): 9 s on 16 vCPUs (AMD EPYC).", "Our DFT code, r²SCAN single point with band energies, 3 runs (18 atoms, 24 k-points): from 9 s (bands at 15 k-points) to 17 s (bands at 58 k-points) on 16 vCPUs (AMD EPYC), summing to 36 s.", "Our DFT code, HSE06 single point with band energies (18 atoms, 30 k-points, bands at 3 k-points): 4.6 min on 32 vCPUs (AMD EPYC).", "Our DFT code, r²SCAN single point with band energies (18 atoms, 36 k-points, bands at 4 k-points): 23 s on 4 vCPUs (AMD EPYC).", "Our DFT code, r²SCAN DFPT Γ-point phonons, permittivity and Born charges with their ground state (18 atoms, 30 k-points, further k-points of its own for the field's response): 2.4 min on 16 vCPUs (AMD EPYC).", "pydefect, finite-size charge corrections, 16 runs: 2 to 3 s each on 4 vCPUs (Intel Xeon), summing to 34 s.", "Its runs, timed or not, include those on the perfect crystal, and any on an element, but not those behind its hull of competing phases."]}}